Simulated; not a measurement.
{"formula": "YPO4", "space_group": "I4_1/amd", "property": "pair of antisites", "of": {"defect": "O and P on each other's sites", "ends_as": "another defect, in which an exchanged atom lies far from the site that it was given", "charge": 0}, "method": {"name": "r²SCAN supercell, relaxed in a fixed cell", "program": "dft", "known_error": "It wasn't checked against measurement; in our tests larger cells changed it by up to 0.52 eV, and may change it by more where the two atoms aren't neighbours or leave their sites."}, "notes": ["Two nearby atoms of unlike elements, from among O and P, were exchanged in a supercell of 96 atoms that repeats every 11.5 Å, and all atoms were relaxed in the fixed cell.", "Only the neutral defect was calculated, though in a crystal with a gap a charged one may cost less.", "The remaining notes are on the crystal's structure and ground state.", "The gap in r²SCAN is typically 20 to 30% too narrow, by our tests."], "caution": "Some of these results are doubtful; see the notes after them.", "values": {"energy_to_exchange_two_nearby_atoms_eV": 13.69}, "structure": {"origin_choice": 2, "cell": {"a": 6.904, "c": 6.026}, "sites": [["Y", "4a", 0, 0.75, 0.125], ["P", "4b", 0, 0.25, 0.375], ["O", "16h", 0, 0.0754, 0.2157]], "relaxed_in": "r²SCAN", "starting_structure": "a measured one from the Crystallography Open Database"}, "ground_state": {"method": "r²SCAN", "program": "dft", "energy_above_hull_meV_per_atom": 0, "magnetic_order": "none"}, "notes_on_the_results": {"notes": ["The cheapest pair that stays exchanged is O–P (3.70 Å), whose exchange takes 13.69 eV.", "The exchanged P ends 1.4 Å and the exchanged O ends 1.0 Å from the site that it was given, so the energy is that of what the swap turns into, and not of a plain pair of antisites. The distances that shorten by 0.4 Å or more, to under 3.6 Å, are 1 O–P from 3.48 to 1.56 Å, 1 O–P from 2.96 to 1.58 Å, 1 P–Y from 4.23 to 3.30 Å, 1 P–Y from 4.41 to 3.55 Å, 1 O–Y from 3.77 to 3.06 Å, 1 O–P from 3.36 to 2.73 Å and 14 more, which may include new bonds. In all, 3 O and 1 P move by 0.7 to 1.4 Å.", "The crystal's gap in r²SCAN is 6.59 eV, and the swap leaves 4.0 electrons in it, about 1.9 eV above the valence band, and 2.0 empty states in it, about 5.2 eV above the valence band, and 2.0 empty states in it, about 5.6 eV above the valence band, and 2.0 empty states in it, about 6.2 eV above the valence band.", "A learned potential (PET-OMat) gave DFT its first guess. It also pushed the atoms around this pair to look for other minima, and the lowest that it reached in that way led DFT to a higher form. Also relaxed: O–P (3.70 Å) from a pushed guess, 0.13 eV higher. O–P (1.54 Å) doesn't count, since on relaxing one of the two atoms goes back to its own site. But the exchange of O–P (1.54 Å) then leaves another defect, with an atom of O 0.8 Å from the nearest O site. That takes only about 7.8 eV, on the relaxation's k-points and with no further check, so the crystal may disorder more easily than its swap suggests. A further pair was relaxed only with that potential, which puts O–P (3.34 Å) higher, though it can misrank them. The relaxation kept any symmetry that the pair has, which may be all that stops its atoms from going back.", "The remaining notes are on the crystal's structure and ground state.", "Learned potentials relaxed some other structures of this formula and put them higher, and DFT didn't calculate them, so one may still be lower."]}, "run_times": {"this_property": ["The learned potential PET-OMat, relaxations of a supercell with an antisite pair, 2 runs (96 atoms): 1.9 min (1 defect position) and 3.5 min (2 defect positions) on 16 vCPUs.", "r²SCAN relaxation in a fixed cell, 4 runs (96 atoms, 4 k-points): from 22 s (5 steps) to 62 s (16 steps) on 16 vCPUs (AMD EPYC), summing to 2.3 min.", "r²SCAN single point, 8 runs (96 atoms): from 23 s (4 k-points, spin-polarised) to 65 s (3×3×3 k-mesh) on 16 vCPUs, summing to 4.8 min.", "r²SCAN single point, 2 runs (12 atoms): 5 s (32 k-points) and 8 s (6×6×6 k-mesh) on 4 vCPUs (AMD EPYC).", "Together these used 3.4 vCPU-hours.", "Its runs, timed or not, include those on the perfect crystal."]}}